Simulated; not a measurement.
{"material": "amorphous InGaZnO₄", "defect": "Pt in place of In", "method": "These results are calculated by density functional theory, in the hybrid HSE06 unless a key names another functional. The film is modelled by 6 periodic cells, with no surface, which were chosen from 8 for a low energy and a wide gap. First the learned potential PET-MAD-S 1.6 quenched them from the melt at about 60 K/ps, with springs to keep hot anions from pairing. r²SCAN then aged each by keeping whichever of over 100 local disturbances lowered it, and r²SCAN+rVV10 relaxed it to zero stress. Plain r²SCAN then relaxed its atoms once more. Each site is a random In atom of a cell. The film only relaxes about the defect, and isn't melted or annealed with it, so an impurity that was there during growth may be bonded otherwise. Our plane-wave PAW DFT code relaxed each charge at fixed volume and spin, first in r²SCAN (500 eV) from distorted starts and from the neighbouring charges' structures, and then in HSE06 (450 eV) from the best of those, at the k-point (¼, ¼, ¼), with Γ too for the band edges. Spin–orbit coupling and zero-point motion are left out. Charged cells have Kumagai and Oba's correction, and vertical levels that of Gake et al., both in our own code, with the film's dielectric constants from perturbation theory in r²SCAN, at Γ in one to three of its cells.", "known_error": "In our tests, mostly on vacancies, H and main-group guests in oxides and nitrides, a site's thermodynamic level in HSE06 moved by 0.05 eV in VASP at the same structures (root mean square), by 0.2 in a cell four times as large, and by 0.2 with 60% more starts, which moved a mean of six sites by 0.1. Most hardly moved, and a few by 1 eV or more. Those starts moved HSE06's vertical levels by 0.4 eV, and formation energies in both HSE06 and r²SCAN by 0.2, apart from two sites in Si₃N₄. Where we compared them, HSE06's gaps of such cells lay from about 1.5 eV under measured ones (SiO₂ and AlN) to about 1 over (Nb₂O₅), so whether a level near an edge is in a real film's gap isn't settled.", "check_against_measurements": "In HSE06, eleven vertical levels in amorphous oxides were 0.9 eV from measured absorption, photoemission and detrapping energies (root mean square), which misses our bar of 0.6, though an absorption also has the attraction that these leave out. The error in a change was 1.2 eV, against 2.1 for predicting none. HSE06's thermodynamic levels in two silicate glasses failed against redox potentials in melts: under 80% of pairs were in order, and changes were worse than predicting none. A melt compensates each charge and these cells don't, and the errors follow the defect's charge, by about 1 eV for each unit.", "definitions": "A level is the Fermi level at which two relaxed charges are equal in energy, whatever barrier lies between them. A vertical level keeps the atoms of its first charge, and has no attraction between electron and hole. Each method's edges are its own highest filled and lowest empty levels of the same cell with nothing added. They can be tail states, and they and the film's own traps can lie on the miscoordinated atoms that a fast quench leaves. U is the level at which a charge gains an electron less that at which it loses one. It is given only at sites where every carrier is on or beside the defect, and the spin on the Pt changes in both steps with no bond between anions made or broken, so its mean needn't be the difference of the mean levels. A carrier counts as spread if under about half of it lies in a sphere of 15 atoms' volume. So small a cell can't hold a shallow, hydrogen-like state. A state with no unpaired electron is spin-restricted. Each method has its own state of each charge, which is the lowest that it found, except that one with a spread carrier has to be 0.7 eV lower to count, and one with a carrier trapped elsewhere 0.5 eV. Charges that weren't tried can be lower, as the film itself can trap further carriers. A bond is any contact within 0.45 Å of the covalent radii's sum that no third atom bridges at over 80°. Formation energies have the Fermi level at the method's own valence edge, and exchange atoms with fcc Pt and tetragonal In. They leave out what the glass itself gained, where undoing the defect shows a gain. If the Pt held all the change, its formal valence would be the charge plus 3. An atom's spin or share is that in its Voronoi cell.", "charges_tried": ["+1", "0", "−1", "−2", "−3"], "site": "3 of 6", "place_angstrom": [10.08, 5.67, 8.34], "bonds_of_the_In_that_was_there_in_r2scan": "O at 2.07, O at 2.10, O at 2.10, O at 2.13, O at 2.15 Å", "the_host_cells_atoms_by_number_of_bonds_in_r2scan": {"Ga": {"4": 9, "5": 6}, "In": {"5": 5, "6": 10}, "O": {"3": 24, "4": 36}, "Zn": {"4": 10, "5": 5}}, "structure_before_relaxing_made_from_the_r2scan_host": {"lattice_angstrom": [[11.193, -0.262, -0.136], [-0.263, 10.803, -0.078], [-0.131, -0.079, 10.673]], "positions_angstrom": {"Ga1": [0.13, 7.38, 0.63], "Ga2": [2.57, 9.74, 6.59], "Ga3": [3.86, 1.04, 4.49], "Ga4": [5.54, 6.13, 0.78], "Ga5": [6.96, 1.76, 7.5], "Ga6": [9.32, 9.32, 11.38], "Ga7": [7.17, 3.53, 2.09], "Ga8": [4.3, 9.15, 3.38], "Ga9": [9.48, 0.46, 6.67], "Ga10": [1.56, 3.1, 3.45], "Ga11": [9.74, 8.74, 3.86], "Ga12": [3.21, 8.13, 0.65], "Ga13": [6.94, 7.1, 3.56], "Ga14": [5.36, 2.3, 10.32], "Ga15": [8.97, 8.47, 6.85], "In16": [2.09, 1.77, 6.79], "In17": [7.76, 2.2, 4.61], "In18": [4.68, 3.79, 7.03], "In19": [1.55, 6.71, 3.29], "In20": [4.29, 6.9, 5.77], "In21": [10.52, 3.91, 1.05], "In22": [4.56, 4.21, 3.6], "In23": [0.8, 10.43, 9.0], "In24": [3.47, 1.12, 1.37], "In25": [7.38, 5.16, 6.05], "In26": [1.71, 4.87, 6.41], "In27": [4.36, 10.01, 8.98], "In28": [6.05, 9.75, 5.97], "In29": [10.47, 2.58, 8.89], "O30": [6.67, 5.79, 10.16], "O31": [5.87, 8.57, 9.52], "O32": [6.16, 5.68, 4.44], "O33": [0.9, 1.2, 2.87], "O34": [2.98, 0.22, 8.07], "O35": [9.38, 7.53, 10.98], "O36": [10.04, 7.03, 6.79], "O37": [8.85, 4.21, 4.88], "O38": [2.71, 8.86, 9.72], "O39": [5.22, -0.16, 4.45], "O40": [5.42, 5.82, 7.2], "O41": [2.51, 4.77, 2.8], "O42": [8.6, 4.72, 1.95], "O43": [3.66, 4.84, 5.39], "O44": [9.15, 9.92, 8.02], "O45": [8.77, 7.16, 3.83], "O46": [5.62, 4.69, 1.85], "O47": [3.22, 7.77, 4.12], "O48": [0.42, 6.83, 9.6], "O49": [-0.2, 3.56, 3.12], "O50": [3.35, 2.34, 3.22], "O51": [8.77, 1.85, 7.92], "O52": [-0.13, 6.12, 1.99], "O53": [9.45, 4.27, 9.84], "O54": [0.45, 5.91, 4.91], "O55": [8.03, 5.49, 7.95], "O56": [7.86, 10.2, 0.2], "O57": [9.86, 1.55, 5.19], "O58": [4.2, 8.91, 6.79], "O59": [9.37, 9.59, 5.44], "O60": [5.9, 2.95, 8.68], "O61": [3.92, 3.08, 0.32], "O62": [7.15, 2.77, 0.35], "O63": [11.04, 4.04, 7.35], "O64": [5.83, 8.32, 4.36], "O65": [7.58, 0.6, 5.98], "O66": [0.3, 1.29, 7.91], "O67": [6.65, 3.17, 6.26], "O68": [9.58, 9.92, 2.47], "O69": [3.78, 6.37, 0.36], "O70": [10.19, 1.86, 0.18], "O71": [6.25, 0.13, 8.1], "O72": [2.97, 10.47, 2.74], "O73": [1.63, 8.0, 1.54], "O74": [8.46, 1.89, 2.61], "O75": [1.28, 3.08, 5.32], "O76": [-0.26, 9.97, 10.75], "O77": [1.03, 9.05, 7.35], "O78": [1.89, 1.07, 10.51], "O79": [2.33, 6.77, 6.89], "O80": [4.07, 2.02, 6.03], "O81": [2.71, 3.54, 7.93], "O82": [0.37, 8.59, 4.12], "O83": [4.63, 8.82, 1.57], "O84": [7.16, 8.22, 7.02], "O85": [6.14, 2.79, 3.45], "O86": [6.78, 7.31, 1.72], "O87": [5.08, 0.62, 0.07], "O88": [1.14, 3.99, 0.0], "O89": [2.34, 0.1, 5.33], "Zn90": [9.83, 5.36, 3.58], "Zn91": [2.28, 2.82, 9.67], "Zn92": [7.39, 9.79, 8.87], "Zn93": [10.49, 3.36, 5.53], "Zn94": [0.44, 1.03, 1.0], "Zn95": [2.74, 4.76, 0.84], "Zn96": [8.29, 6.26, 0.84], "Zn97": [6.44, 6.92, 8.48], "Zn98": [6.34, 9.05, 0.74], "Zn99": [7.48, 4.16, 9.4], "Zn100": [1.2, 10.24, 3.52], "Zn101": [8.39, 1.27, 0.77], "Zn102": [10.22, 1.29, 3.25], "Zn103": [0.48, 7.66, 5.94], "Zn104": [1.86, 7.53, 8.55], "Pt105": [10.08, 5.67, 8.34]}}, "gap_in_hse06_ev": 2.7, "gap_in_r2scan_ev": 1.5, "levels": [{"charges": "+1/0", "above_valence_edge_in_hse06_ev": 1.42, "below_conduction_edge_in_hse06_ev": 1.28, "above_valence_edge_in_r2scan_ev": 0.65}, {"charges": "0/−1", "above_valence_edge_in_hse06_ev": 2.29, "below_conduction_edge_in_hse06_ev": 0.41, "above_valence_edge_in_r2scan_ev": 1.48}, {"charges": "−1/−2", "above_valence_edge_in_hse06_ev": null, "below_conduction_edge_in_hse06_ev": null, "notes_on_hse06": ["Here there is no value, as a carrier is spread over the cell at charge −2."]}, {"charges": "−2/−3", "above_valence_edge_in_hse06_ev": null, "below_conduction_edge_in_hse06_ev": null, "notes_on_hse06": ["Here there is no value, as a carrier is spread over the cell at charge −2."]}, {"charges": "−1/−3", "above_valence_edge_in_hse06_ev": 4.19, "below_conduction_edge_in_hse06_ev": -1.49, "notes_on_hse06": ["Here it lies above the conduction edge, so charge −3 is at best metastable."]}], "vertical_levels": [{"from_charge": "+1", "to_charge": "0", "above_valence_edge_in_hse06_ev": 2.81, "below_conduction_edge_in_hse06_ev": -0.11, "notes_on_hse06": ["Here it lies within the conduction band."]}, {"from_charge": "0", "to_charge": "+1", "above_valence_edge_in_hse06_ev": 0.25, "below_conduction_edge_in_hse06_ev": 2.45}, {"from_charge": "0", "to_charge": "−1", "above_valence_edge_in_hse06_ev": 3.49, "below_conduction_edge_in_hse06_ev": -0.79, "notes_on_hse06": ["Here it lies within the conduction band."]}, {"from_charge": "−1", "to_charge": "0", "above_valence_edge_in_hse06_ev": 1.12, "below_conduction_edge_in_hse06_ev": 1.58}, {"from_charge": "−3", "to_charge": "−2", "above_valence_edge_in_hse06_ev": 2.04, "below_conduction_edge_in_hse06_ev": 0.66}], "u_by_charge_in_hse06_ev": {"0": 0.87}, "states_in_hse06": [{"charge": "+1", "unpaired_electrons": 0, "carriers": "on or beside the defect", "lowest_of_the_charges_tried_at_fermi_levels": "below 1.42 eV", "formation_energy_in_r2scan_ev": 3.2, "correction_included_in_hse06_ev": 0.19, "bonds_of_the_added_Pt": "O at 1.93, O at 1.94, O at 1.98, O at 1.99, O at 2.04 Å", "other_minima": [{"uncorrected_energy_over_this_in_hse06_ev": 0.38, "unpaired_electrons": 2}], "unpaired_electrons_tried_in_either_method": [0, 2, 4], "starts": {"HSE06": 2, "r²SCAN": 20}, "largest_force_ev_per_angstrom": 0.024, "relaxed_positions_of_atoms_that_moved_over_0.15_angstrom": {"Ga1": [0.16, 7.25, 0.58], "O36": [10.12, 7.05, 7.0], "O48": [0.46, 6.64, 9.54], "O55": [8.18, 5.3, 7.86], "O63": [10.95, 4.28, 7.55], "O66": [0.4, 1.41, 8.02], "O88": [1.2, 3.98, 0.16], "Zn93": [10.53, 3.38, 5.15]}}, {"charge": "0", "unpaired_electrons": 1, "carriers": "on or beside the defect", "lowest_of_the_charges_tried_at_fermi_levels": "above 1.42 eV and below 2.29 eV", "formation_energy_in_r2scan_ev": 3.85, "bonds_of_the_added_Pt": "O at 1.96, O at 1.99, O at 2.01, O at 2.06, O at 2.27 Å", "atoms_with_most_spin": [{"atom": "Pt105", "spin": 0.65}, {"atom": "O63", "spin": 0.23, "from_the_added_atom_angstrom": 2.3, "bonds": "Zn at 2.00, In at 2.16, In at 2.21, Pt at 2.27 Å"}], "other_minima": [{"uncorrected_energy_over_this_in_hse06_ev": 0.31, "unpaired_electrons": 1}], "unpaired_electrons_tried_in_either_method": [1, 3], "starts": {"HSE06": 2, "r²SCAN": 14}, "largest_force_ev_per_angstrom": 0.041, "relaxed_positions_of_atoms_that_moved_over_0.15_angstrom": {"O36": [10.08, 7.05, 6.96], "O55": [8.1, 5.33, 7.86], "O66": [0.39, 1.36, 8.01], "Pt105": [9.93, 5.75, 8.45]}}, {"charge": "−1", "unpaired_electrons": 0, "carriers": "on or beside the defect", "lowest_of_the_charges_tried_at_fermi_levels": "above 2.29 eV", "formation_energy_in_r2scan_ev": 5.33, "correction_included_in_hse06_ev": 0.09, "bonds_of_the_added_Pt": "O at 1.97, O at 1.99, O at 2.03, O at 2.06 Å", "other_minima": [{"uncorrected_energy_over_this_in_hse06_ev": 1.24, "unpaired_electrons": 2, "carriers": "some away from the defect"}], "unpaired_electrons_tried_in_either_method": [0, 2], "starts": {"HSE06": 2, "r²SCAN": 13}, "largest_force_ev_per_angstrom": 0.037, "relaxed_positions_of_atoms_that_moved_over_0.15_angstrom": {"In29": [10.41, 2.76, 8.81], "O35": [9.44, 7.61, 11.36], "O36": [10.02, 7.08, 6.98], "O53": [9.4, 4.42, 9.89], "O63": [11.14, 3.83, 7.23], "O64": [6.0, 8.52, 4.18], "Zn94": [0.43, 1.16, 0.9], "Zn96": [8.33, 6.26, 0.68], "Pt105": [9.78, 5.93, 8.6]}}, {"charge": "−2", "unpaired_electrons": 1, "carriers": "some spread over the cell", "bonds_of_the_added_Pt": "O at 1.97, O at 2.00, O at 2.03, O at 2.06 Å", "atoms_with_most_spin": [{"atom": "In24", "spin": 0.03, "from_the_added_atom_angstrom": 7.7, "bonds": "O at 2.07, O at 2.11, O at 2.13, O at 2.22, O at 2.28 Å"}], "unpaired_electrons_tried_in_either_method": [1, 3], "starts": {"HSE06": 3, "r²SCAN": 12}, "largest_force_ev_per_angstrom": 0.01, "relaxed_positions_of_atoms_that_moved_over_0.15_angstrom": {"In29": [10.42, 2.76, 8.81], "O35": [9.44, 7.61, 11.37], "O36": [10.02, 7.07, 6.98], "O53": [9.4, 4.42, 9.9], "O63": [11.13, 3.83, 7.22], "O64": [6.04, 8.56, 4.15], "O68": [9.61, 10.02, 2.58], "Zn94": [0.43, 1.16, 0.9], "Zn96": [8.33, 6.25, 0.67], "Pt105": [9.77, 5.94, 8.6]}}, {"charge": "−3", "unpaired_electrons": 0, "carriers": "on or beside the defect", "correction_included_in_hse06_ev": 1.01, "bonds_of_the_added_Pt": "O at 2.04, O at 2.07, Ga at 2.36, Zn at 2.49 Å", "other_minima": [{"uncorrected_energy_over_this_in_hse06_ev": -0.62, "unpaired_electrons": 0, "carriers": "some spread over the cell"}, {"uncorrected_energy_over_this_in_hse06_ev": 0.12, "unpaired_electrons": 2, "carriers": "some away from the defect"}, {"uncorrected_energy_over_this_in_hse06_ev": 0.46, "unpaired_electrons": 2, "carriers": "some away from the defect"}], "unpaired_electrons_tried_in_either_method": [0, 2], "starts": {"HSE06": 5, "r²SCAN": 11}, "largest_force_ev_per_angstrom": 0.014, "relaxed_positions_of_atoms_that_moved_over_0.15_angstrom": {"Ga2": [2.61, 9.91, 6.7], "Ga9": [9.35, 0.42, 6.59], "Ga15": [9.08, 8.37, 7.0], "In16": [2.28, 1.91, 6.78], "In18": [4.8, 3.97, 7.03], "In23": [0.32, 10.57, 8.92], "In25": [7.77, 5.21, 6.05], "In29": [10.44, 2.93, 8.81], "O32": [6.34, 5.61, 4.54], "O34": [3.24, 0.42, 8.04], "O35": [9.36, 7.54, 11.15], "O36": [9.32, 6.7, 6.02], "O37": [8.97, 4.06, 4.79], "O38": [2.83, 8.79, 9.66], "O40": [5.12, 6.01, 7.37], "O44": [9.38, 10.08, 8.02], "O45": [8.78, 7.2, 3.5], "O55": [7.78, 5.56, 8.01], "O59": [9.24, 9.51, 5.51], "O63": [11.1, 4.11, 7.22], "O66": [0.63, 1.68, 8.16], "O77": [1.03, 9.31, 7.4], "O79": [2.26, 6.92, 6.79], "O80": [4.19, 2.21, 5.87], "O81": [2.83, 3.66, 7.9], "O84": [7.23, 8.5, 7.26], "Zn91": [2.17, 2.67, 9.57], "Zn104": [1.73, 7.66, 8.5], "Pt105": [10.32, 6.52, 7.78]}}]}